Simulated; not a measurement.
{"molecule": "PdF(hfac)", "what": "How fluoro(hexafluoroacetylacetonato)palladium ionises, takes up an electron and breaks into ions, in the gas", "formula": "C5HF7O2Pd", "ligands": {"hfac": "hexafluoroacetylacetonato"}, "about": "Each species is calculated as one molecule in vacuum, in its lowest form found. Molecules are chosen to fill series, and some have never been made.", "series": ["The ions of Pd(hfac)X, in the gas", "The ions of PdFX, in the gas", "The ions of PdF₂₋ₙ(hfac)ₙ, in the gas", "Ions by the loss of X from Pd(hfac)X, in the gas", "Ions by the loss of F from PdFX, in the gas", "Ions by the loss of hfac from Pd(hfac)X, in the gas", "Ions by the loss of X from PdFX, in the gas"], "method": {"program": "PySCF 2.15.1, with density fitting. Our own code converges most of its orbitals, by direct minimisation, moves the atoms, and does some of its sums in a faster order.", "structures": "Relaxed in ωB97X-D3(BJ) and def2-TZVP (def2-SVP on C and H past 12 atoms), with core potentials beyond Kr, and with diffuse s and p functions for an anion. Differences of its forces gave the harmonic vibrations. Hirshfeld's charges and spins rest on spherical, spin-restricted Hartree–Fock atoms in their ground configurations, with fractional fillings.", "search": "A neutral's shapes, conformers and spins were searched with the learned potential OrbMol-v2, and then with DFT. Each ion was relaxed in its likely spins, first in def2-SVP, from the neutral's structure, from forms that the potential proposed and, with up to 8 atoms, from stretched and bent ones. It's the lowest form that any start reached, even if its bonds changed. Other isomers weren't searched for, and may lie lower.", "energies": "Differences of single points on those structures, with all electrons and scalar relativity (X2C), in x2c-TZVPPall with diffuse s, p and d functions (on H, x2c-TZVPall with a diffuse s). Each electronic state is the lowest found in ωB97X-D3(BJ), and the other methods start from it. Open shells are unrestricted, and so is a singlet where that was found to lower it. The main method is ωB97M-V, whose VV10 term is added after convergence, and B2GP-PLYP is a double hybrid. Each species has the spin that is lowest in ωB97M-V, unless all three other functionals put another lower. PBE0, and r²SCAN more so, tend to spread a hole or an extra electron too widely, which makes such ions too stable. An anion counts only if it holds its electron, in ωB97M-V and at its own structure, since the energy of one that doesn't depends on the basis.", "shared_terms": "Every method's value includes the same spin–orbit shift, from two-component X2C with Boettger's screening, in a split-valence basis, with 30% exact and 70% non-collinear Slater exchange, whose spin part is scaled where a transition metal's spin would otherwise change. In tests that scaling itself lowered a state by up to 0.14 eV (2% of an ionisation energy), and which states had it isn't recorded. The shift can also miss much of a degenerate level's lowering, which matters most in small radicals of heavy metals. Adiabatic values and thresholds are for 0 K, with the same unscaled zero-point energies. Vertical ones have none. An affinity is positive where the anion lies below the neutral.", "neutrals_whose_search_was_refined_in_PBE0-D3(BJ)_in_dft": ["PdF(hfac)", "Pd(hfac)", "PdF", "hfac"]}, "checks_against_measurements": ["On 24 measured vertical ionisation energies of transition metals' compounds (d⁰ and d¹⁰ halides and oxides, metallocenes and two carbonyls), ωB97M-V is off by a mean of 0.22 eV (2.3%), which passes the limit of 5% that was set beforehand, as do its trends. It had no case like this one, so this counts as unchecked.", "On 23 measured adiabatic ionisation energies of transition metals' compounds (small oxides, carbonyls, Cp compounds and three monofluorides), ωB97M-V is off by a mean of 0.22 eV (2.9%), which passes the limit of 5% that was set beforehand, as do its trends. It had no case like this one, so this counts as unchecked.", "On 36 measured adiabatic electron affinities of transition metals' compounds (mostly oxides and carbonyls, with only two halides), ωB97M-V is off by a mean of 0.20 eV (9.8%), which passes the limit of 12% that was set beforehand, as do its trends. It had no case like this one, so this counts as unchecked.", "On 14 measured vertical detachment energies (two thirds of them of metal halides' closed-shell anions), ωB97M-V is off by a mean of 0.13 eV (2.7%), but that is too few to judge. It gave no value for 1 more. Its mean signed error is -2.0%, and its largest is 0.22 eV. Its differences between related molecules are 17% off, and 5 of the 5 that are clearly not zero have the right sign. The other methods' mean errors are PBE0-D3(BJ) 11.1% on 14, r²SCAN-D4 15.0% on 14, B2GP-PLYP-D3(BJ) 5.4% on 14, CCSD(T) 1.2% on 14.", "On 16 measured thresholds of dissociative ionisation (of halomethanes, three hydrides and three carbonyls), ωB97M-V is off by a mean of 0.25 eV (2.1%), which passes the limit of 3% that was set beforehand, as do its trends. It had no case like this one, so this counts as unchecked.", "Vertical affinities and the other thresholds have no check of their own."], "check_of_the_search": "120 of these molecules, of up to 25 atoms, were drawn at random and calculated again from other starts, with twice the search. Of 63 main-group ones, 59 kept their ionisation energies and adiabatic affinity within 0.05 eV (about 0.5% of an ionisation energy), and in 1 a value changed by over 0.2 eV or only one search found the ion. Of 57 with a transition metal, 54 kept their ionisation energies and adiabatic affinity within 0.05 eV (about 0.5% of an ionisation energy), and in none a value changed by over 0.2 eV or only one search found the ion.", "check_in_a_second_code": "Psi4 1.11 repeated ωB97M-V's single points for 56 small molecules drawn at random, from its own first guess and with no search for the electronic state. Of 99 adiabatic ionisation energies and affinities, 88 agree within 0.02 eV (about 0.2% of an ionisation energy, or 1% of an affinity), and 9 differ by over 0.1 eV. In 8 of those Psi4's total energies are the higher, as they would be if it stopped in a higher state. The median difference is 0.3 meV. ", "doubts": ["Some of these results are doubtful; see the notes after them."], "ionisation": {"vertical_ionisation_energy": {"eV": {"ωB97M-V": 10.25, "PBE0-D3(BJ)": 10.0, "r²SCAN-D4": 9.57, "B2GP-PLYP-D3(BJ)": 10.49}, "agreement": "They agree on its sign, and span 0.92 eV (9% of ωB97M-V's).", "of_which_eV": {"spin–orbit": -0.01}}, "adiabatic_ionisation_energy": {"eV": {"ωB97M-V": 9.87, "PBE0-D3(BJ)": 9.84, "r²SCAN-D4": 9.64, "B2GP-PLYP-D3(BJ)": 10.09}, "agreement": "They agree on its sign, and span 0.45 eV (5% of ωB97M-V's).", "of_which_eV": {"zero-point": -0.05, "spin–orbit": -0.01}}, "the_ion's_relaxation_from_the_neutral's_structure_in_ωB97M-V_eV": -0.34, "the_orbital_that_is_emptied_in_ωB97M-V": {"percent_on": {"C 2p": 44, "O 2p": 38, "Pd 4d": 12}, "rms_radius_Å": 1.9, "without_that_electron_it_is_a": "doublet"}}, "attachment": {"vertical_electron_affinity": {"eV": {"ωB97M-V": 2.58, "PBE0-D3(BJ)": 2.62, "r²SCAN-D4": 2.62, "B2GP-PLYP-D3(BJ)": 2.8}, "agreement": "They agree on its sign, and span 0.22 eV (9% of ωB97M-V's).", "of_which_eV": {"spin–orbit": -0.02}}, "adiabatic_electron_affinity": {"eV": {"ωB97M-V": 3.33, "PBE0-D3(BJ)": 3.16, "r²SCAN-D4": 3.01, "B2GP-PLYP-D3(BJ)": 3.34}, "agreement": "They agree on its sign, and span 0.33 eV (10% of ωB97M-V's).", "of_which_eV": {"zero-point": 0.07, "spin–orbit": 0.0}}, "anion's_vertical_detachment_energy": {"eV": {"ωB97M-V": 4.11, "PBE0-D3(BJ)": 3.96, "r²SCAN-D4": 3.75, "B2GP-PLYP-D3(BJ)": 4.33}, "agreement": "They agree on its sign, and span 0.58 eV (14% of ωB97M-V's).", "of_which_eV": {"spin–orbit": -0.05}}, "the_ion's_relaxation_from_the_neutral's_structure_in_ωB97M-V_eV": -0.67, "the_extra_electron's_orbital_in_the_relaxed_anion_in_ωB97M-V": {"percent_on": {"Pd 4d": 62, "F 2p": 13, "O 2p": 10, "Pd 5s": 5, "beyond the free atoms' filled and partly filled shells": 7}, "rms_radius_Å": 1.5, "note": "One of the two states is a broken-symmetry singlet, which can make this orbital too local.", "without_that_electron_it_is_a": "singlet"}}, "breaking": {"a_threshold_is": "The least energy that an electron has to bring, for two parts at rest in their lowest forms. An ion can appear later than that, since no barrier or rate of breaking is calculated, and attachment happens only at the molecule's resonances, which aren't calculated either. A negative threshold means that the step gives out energy. To break a bond into neutrals or an ion pair, an electron usually has to excite the molecule first, which can take several eV more than the energy given. Only the breaks that are listed were calculated, and another, such as one within a ligand or the loss of H2 or HX, may need less.", "breaks": [{"parts": [{"species": "Pd(hfac)", "name": "(hexafluoroacetylacetonato)palladium", "spins": {"Pd(hfac)": "doublet", "Pd(hfac)⁺": "singlet", "Pd(hfac)⁻": "singlet"}, "in_ωB97M-V_eV": {"adiabatic ionisation energy": 8.9, "adiabatic electron affinity": 1.8}}, {"species": "F", "name": "fluorine atom", "spins": {"F": "doublet", "F⁺": "triplet", "F⁻": "singlet"}, "in_ωB97M-V_eV": {"adiabatic ionisation energy": 17.43, "adiabatic electron affinity": 3.34}}], "thresholds": [{"bond dissociation energy at 0 K": "PdF(hfac) → Pd(hfac) + F", "eV": {"ωB97M-V": 3.09, "PBE0-D3(BJ)": 3.13, "r²SCAN-D4": 3.53, "B2GP-PLYP-D3(BJ)": 3.08}, "agreement": "They agree on its sign, and span 0.45 eV (15% of ωB97M-V's).", "of_which_eV": {"zero-point": -0.08, "spin–orbit": 0.01}}, {"dissociative ionisation": "e⁻ + PdF(hfac) → Pd(hfac)⁺ + F + 2 e⁻", "eV": {"ωB97M-V": 11.99, "PBE0-D3(BJ)": 11.82, "r²SCAN-D4": 11.93, "B2GP-PLYP-D3(BJ)": 11.9}, "agreement": "They agree on its sign, and span 0.17 eV (1% of ωB97M-V's).", "of_which_eV": {"zero-point": -0.07, "spin–orbit": 0.0}, "dissociation_energy_of_PdF(hfac)⁺_into_these_in_ωB97M-V_eV": 2.12}, {"dissociative ionisation": "e⁻ + PdF(hfac) → Pd(hfac) + F⁺ + 2 e⁻", "eV": {"ωB97M-V": 20.52, "PBE0-D3(BJ)": 20.56, "r²SCAN-D4": 21.05, "B2GP-PLYP-D3(BJ)": 20.45}, "agreement": "They agree on its sign, and span 0.60 eV (3% of ωB97M-V's).", "of_which_eV": {"zero-point": -0.08, "spin–orbit": 0.01}, "dissociation_energy_of_PdF(hfac)⁺_into_these_in_ωB97M-V_eV": 10.65}, {"dissociative attachment": "e⁻ + PdF(hfac) → Pd(hfac)⁻ + F", "eV": {"ωB97M-V": 1.29, "PBE0-D3(BJ)": 1.42, "r²SCAN-D4": 1.83, "B2GP-PLYP-D3(BJ)": 1.14}, "agreement": "They agree on its sign, and span 0.69 eV (53% of ωB97M-V's).", "of_which_eV": {"zero-point": -0.14, "spin–orbit": 0.04}, "dissociation_energy_of_PdF(hfac)⁻_into_these_in_ωB97M-V_eV": 4.63}, {"dissociative attachment": "e⁻ + PdF(hfac) → Pd(hfac) + F⁻", "eV": {"ωB97M-V": -0.24, "PBE0-D3(BJ)": -0.09, "r²SCAN-D4": 0.24, "B2GP-PLYP-D3(BJ)": -0.28}, "agreement": "They disagree on its sign, and span 0.52 eV (217% of ωB97M-V's).", "of_which_eV": {"zero-point": -0.08, "spin–orbit": 0.01}, "dissociation_energy_of_PdF(hfac)⁻_into_these_in_ωB97M-V_eV": 3.09}, {"ion pair": "e⁻ + PdF(hfac) → Pd(hfac)⁺ + F⁻ + e⁻", "eV": {"ωB97M-V": 8.66, "PBE0-D3(BJ)": 8.6, "r²SCAN-D4": 8.65, "B2GP-PLYP-D3(BJ)": 8.55}, "agreement": "They agree on its sign, and span 0.11 eV (1% of ωB97M-V's).", "of_which_eV": {"zero-point": -0.07, "spin–orbit": 0.0}}]}, {"parts": [{"species": "PdF", "name": "palladium monofluoride", "spins": {"PdF": "doublet"}, "notes": ["Its ions weren't calculated here."]}, {"species": "hfac", "name": "the neutral radical of the hexafluoroacetylacetonato ligand", "spins": {"hfac": "doublet", "hfac⁺": "singlet", "hfac⁻": "singlet"}, "in_ωB97M-V_eV": {"adiabatic ionisation energy, to hfac⁺ (rearranged)": 9.98, "adiabatic electron affinity": 4.0}, "notes": ["hfac⁺ has 1 new C–O contact at a bonding distance (1.57 Å).", "In the search's def2-SVP, the lowest form with the neutral's bonds is a triplet 0.9 eV higher, which may not be a minimum.", "In ωB97M-V the form found of hfac⁺ lies 0.07 eV above CF3C(O)CHCO and CF3⁺, so it's at best metastable, and a loose complex of those would be lower."]}], "thresholds": [{"bond dissociation energy at 0 K": "PdF(hfac) → PdF + hfac", "eV": {"ωB97M-V": 2.64, "PBE0-D3(BJ)": 2.85, "r²SCAN-D4": 3.28, "B2GP-PLYP-D3(BJ)": 2.97}, "agreement": "They agree on its sign, and span 0.64 eV (24% of ωB97M-V's).", "of_which_eV": {"zero-point": -0.14, "spin–orbit": -0.01}}, {"dissociative ionisation": "e⁻ + PdF(hfac) → PdF + hfac⁺ (rearranged) + 2 e⁻", "eV": {"ωB97M-V": 12.62, "PBE0-D3(BJ)": 12.9, "r²SCAN-D4": 13.35, "B2GP-PLYP-D3(BJ)": 12.93}, "agreement": "They agree on its sign, and span 0.73 eV (6% of ωB97M-V's).", "of_which_eV": {"zero-point": -0.1, "spin–orbit": -0.01}, "dissociation_energy_of_PdF(hfac)⁺_into_these_in_ωB97M-V_eV": 2.75}, {"dissociative attachment": "e⁻ + PdF(hfac) → PdF + hfac⁻", "eV": {"ωB97M-V": -1.37, "PBE0-D3(BJ)": -1.13, "r²SCAN-D4": -0.74, "B2GP-PLYP-D3(BJ)": -1.2}, "agreement": "They agree on its sign, and span 0.63 eV (46% of ωB97M-V's).", "of_which_eV": {"zero-point": -0.13, "spin–orbit": -0.01}, "dissociation_energy_of_PdF(hfac)⁻_into_these_in_ωB97M-V_eV": 1.97}]}], "notes": ["Some or all of the channels that give an ion of PdF are missing here, and they may need much less than those given."]}, "structures": [{"species": "PdF(hfac)", "spin": "singlet", "in_ωB97X-D3(BJ)": {"parts": [{"part": "Pd", "count": 1, "Hirshfeld_charge_e": 0.75}, {"part": "F", "count": 1, "distances_Å": {"Pd–F": 1.869}, "Hirshfeld_charge_e": -0.42}, {"part": "hfac", "count": 1, "distances_Å": {"Pd–O": [1.977, 1.984]}, "Hirshfeld_charge_e": -0.33}], "angles_degrees": {"F–Pd–O": [93, 173], "O–Pd–O": [94]}, "zero_point_energy_eV": 1.921, "atoms_Å": "Pd 0.000 0.000 0.000; F -1.088 0.201 1.506; F 1.343 4.553 -2.273; C 0.671 4.010 -1.247; F 1.189 4.487 -0.110; F -0.606 4.396 -1.333; C 0.754 2.463 -1.250; O 0.104 1.960 -0.295; C 1.499 1.825 -2.250; C 1.630 0.435 -2.324; C 2.468 -0.187 -3.463; F 1.695 -0.987 -4.209; F 3.463 -0.920 -2.946; F 3.005 0.742 -4.265; O 1.135 -0.437 -1.559; H 1.996 2.436 -2.999"}}, {"species": "PdF(hfac)⁺", "spin": "doublet", "⟨S²⟩_in_ωB97M-V": 0.77, "spins_relaxed": ["doublet", "quartet"], "electronic_energies_of_other_low_spins_over_this_one_eV": {"quartet": {"ωB97M-V": 0.4, "PBE0-D3(BJ)": 0.39, "r²SCAN-D4": 0.53, "B2GP-PLYP-D3(BJ)": 0.4}}, "starts_relaxed": {"by the learned potential": 44, "by DFT": 6}, "in_ωB97X-D3(BJ)": {"parts": [{"part": "Pd", "count": 1, "Hirshfeld_charge_e": 0.86, "Hirshfeld_spin": 0.04}, {"part": "F", "count": 1, "distances_Å": {"Pd–F": 1.82}, "Hirshfeld_charge_e": -0.31, "Hirshfeld_spin": 0.0}, {"part": "hfac", "count": 1, "distances_Å": {"Pd–O": [2.029, 2.059]}, "Hirshfeld_charge_e": 0.45, "Hirshfeld_spin": 0.96}], "angles_degrees": {"F–Pd–O": [92, 178], "O–Pd–O": [90]}, "zero_point_energy_eV": 1.875, "atoms_Å": "Pd 0.000 0.000 0.000; F -1.104 0.277 1.420; F 0.159 4.353 -2.756; C 0.577 4.092 -1.513; F 1.803 4.598 -1.348; F -0.254 4.600 -0.631; C 0.678 2.546 -1.360; O 0.050 2.009 -0.449; C 1.528 1.858 -2.327; C 1.729 0.417 -2.356; C 2.657 -0.131 -3.478; F 2.169 0.275 -4.652; F 2.719 -1.445 -3.434; F 3.870 0.399 -3.299; O 1.229 -0.387 -1.567; H 2.041 2.463 -3.082"}}, {"species": "PdF(hfac)⁻", "spin": "doublet", "⟨S²⟩_in_ωB97M-V": 0.75, "spins_relaxed": ["doublet", "quartet"], "starts_relaxed": {"by the learned potential": 24, "by DFT": 4}, "in_ωB97X-D3(BJ)": {"parts": [{"part": "Pd", "count": 1, "Hirshfeld_charge_e": 0.4, "Hirshfeld_spin": 0.88}, {"part": "F", "count": 1, "distances_Å": {"Pd–F": 2.008}, "Hirshfeld_charge_e": -0.6, "Hirshfeld_spin": 0.05}, {"part": "hfac", "count": 1, "distances_Å": {"Pd–O": [2.125, 2.349]}, "Hirshfeld_charge_e": -0.8, "Hirshfeld_spin": 0.07}], "angles_degrees": {"F–Pd–O": [106, 169], "O–Pd–O": [85]}, "zero_point_energy_eV": 1.846, "atoms_Å": "Pd 0.000 0.000 0.000; F -0.276 -0.908 1.770; F 0.182 2.647 -4.809; C 0.838 1.867 -3.921; F 1.200 0.749 -4.580; F 1.969 2.521 -3.588; C 0.012 1.518 -2.655; O 0.646 0.787 -1.866; C -1.281 2.051 -2.569; C -2.155 1.832 -1.473; C -3.552 2.516 -1.549; F -3.681 3.438 -0.573; F -4.535 1.614 -1.385; F -3.793 3.151 -2.719; O -1.983 1.180 -0.439; H -1.635 2.667 -3.391"}}], "notes_on_the_results": {"doubts": ["In the reference determinant of B2GP-PLYP-D3(BJ), PdF(hfac)⁺ is a mixture of spins (⟨S²⟩ is 0.95, against 0.75 for a pure doublet), which makes B2GP-PLYP-D3(BJ) less sure.", "In the reference determinant of B2GP-PLYP-D3(BJ), PdF(hfac)⁺ at the neutral's structure is a mixture of spins (⟨S²⟩ is 0.96, against 0.75 for a pure doublet), which makes B2GP-PLYP-D3(BJ) less sure.", "In ωB97M-V, PdF(hfac) at the anion's structure is a mixture of spins (⟨S²⟩ is 0.17, against 0.00 for a pure singlet), and no energy is corrected for that.", "In r²SCAN-D4 the adiabatic ionisation energy is above the vertical one, by up to 0.11 eV in electronic energy, which a method's own lowest structures and states couldn't give. These are single points on ωB97X-D3(BJ)'s, so at least one of the two values is poor there."]}, "run_times": ["ωB97X-D3(BJ) relaxations of a neutral species, with its vibrations, and its single points in four functionals and with spin–orbit coupling, and its ions at that structure, its Hartree–Fock orbitals and its dipole in small fields, in PySCF, 3 runs (14 to 16 atoms): 1,378 to 2,769 s each on 16 vCPUs (AMD EPYC, Intel Xeon).", "search over the ions' shapes, conformers and spins, with the learned potential OrbMol-v2, 3 runs (14 to 16 atoms): 68 to 116 s each on 4 vCPUs (AMD EPYC).", "ωB97X-D3(BJ) relaxations of a cation, with its vibrations, and its single points in four functionals and with spin–orbit coupling, in PySCF, 3 runs (14 to 16 atoms): 1,197 to 3,522 s each on 16 vCPUs (AMD EPYC, Intel Xeon).", "ωB97X-D3(BJ) relaxations of an anion, with its vibrations, and its single points in four functionals and with spin–orbit coupling, in PySCF, 3 runs (14 to 16 atoms): 806 to 4,189 s each on 16 vCPUs (AMD EPYC, Intel Xeon).", "ωB97X-D3(BJ) relaxations of a neutral species, with its vibrations, and its single points in four functionals and with spin–orbit coupling, and its ions at that structure, its Hartree–Fock orbitals and its dipole in small fields, in PySCF (1 atoms): 14 s on 4 vCPUs (AMD EPYC).", "ωB97X-D3(BJ) relaxations of a cation, with its vibrations, and its single points in four functionals and with spin–orbit coupling, in PySCF (1 atoms): 10 s on 4 vCPUs (AMD EPYC).", "ωB97X-D3(BJ) relaxations of an anion, with its vibrations, and its single points in four functionals and with spin–orbit coupling, in PySCF (1 atoms): 13 s on 4 vCPUs (AMD EPYC).", "ωB97X-D3(BJ) relaxations of a neutral species, with its vibrations, and its single points in four functionals and with spin–orbit coupling, in PySCF (2 atoms): 66 s on 4 vCPUs (AMD EPYC).", "a repeat of two charges' ωB97M-V single points, for the orbital between them, in PySCF (16 atoms): 544 s on 16 vCPUs (AMD EPYC)."]}